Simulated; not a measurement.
{"formula": "YAuIn2", "space_group": "P4/mmm", "property": "electric field gradients and quadrupole couplings", "method": {"name": "r²SCAN", "program": "dft", "known_error": "These runs use's own PAW data, which differ from the ground state's."}, "notes": ["The gradients are for atoms at rest. Vzz is the tensor's principal value of largest size. A coupling is the size of eQVzz/h, for the isotope's tabulated quadrupole moment Q (Stone, IAEA, INDC(NDS)-0833, 2021).", "Spin–orbit coupling is left out, which can move the gradients at and beside Au and In. In our tests it moved some heavy elements' by next to nothing, and Bi's in Bi₂Se₃ by over half."], "caution": "Some of these results are doubtful; see the notes after them.", "values": {"sites": {"Y": {"Vzz_1e21_V_per_m2": 1.78, "asymmetry": 0.0}, "Au": {"Vzz_1e21_V_per_m2": 3.1, "asymmetry": 0.0, "Vzz_axis": "along c", "isotope": "197Au", "quadrupole_coupling_size_MHz": 41.0, "highest_NQR_line_MHz": 20.5}, "In": {"Vzz_1e21_V_per_m2": 11.7, "asymmetry": 0.58, "isotope": "115In", "quadrupole_coupling_size_MHz": 218, "highest_NQR_line_MHz": 35.3}}}, "structure": {"cell": {"a": 4.463, "c": 4.558}, "sites": [["Y", "1a", 0, 0, 0], ["Au", "1c", 0.5, 0.5, 0], ["In", "2e", 0, 0.5, 0.5]], "relaxed_in": "r²SCAN", "starting_structure": "a calculated one from the Alexandria database"}, "ground_state": {"method": "r²SCAN", "program": "dft", "energy_above_hull_meV_per_atom": 96, "magnetic_order": "none"}, "notes_on_the_results": {"notes": ["At Au, a coarser mesh of k-points changes the gradient by 6%.", "By Löwdin's projections in the DFT code, Au's d orbitals hold 9.63 electrons, and dxy + dx²−y² − (dxz + dyz)/2 − dz² is −0.04, with z along the axis of Vzz. These counts move charge from anions to cations, so they compare only between sites with like neighbours, and to about 0.03 electron. A positive imbalance makes Vzz more positive, but uneven p orbitals, which aren't counted, often outweigh it.", "The gradient at Au is less sure than the known error says. Those of linear gold(I) were 11 to 38% too small, and those of square-planar gold(III) up to 1.9 mm/s off, most of all where the measured one is near zero.", "At Y and In, a coarser mesh of k-points may change the gradient by up to a quarter, or by 0.04 × 10²¹ V/m² where it is small.", "The remaining notes are on the crystal's structure and ground state.", "Another structure of this formula, one from Alexandria in space group I4/mmm, lies 62 meV per atom below the crystal."]}, "run_times": {"this_property": ["r²SCAN single point with electric field gradients (4 atoms, 11,016 k-points): 66 s on 4 vCPUs (Intel Xeon).", "r²SCAN single point with electric field gradients on a coarser k-mesh as a check (4 atoms, 4,312 k-points): 15 s on 4 vCPUs (AMD EPYC).", "r²SCAN single point (4 atoms, 2,304 k-points): 29 s on 4 vCPUs (Intel Xeon).", "Together these used 7.3 vCPU-minutes."]}}